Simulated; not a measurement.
{"formula": "GeP2", "space_group": "Pbam", "property": "relaxed structure and formation energy", "method": {"name": "r²SCAN+rVV10", "program": "dft", "known_error": "On layered crystals in our tests, it missed measured formation enthalpies by 0.08 eV per atom and volumes by 1.9% on average. Its competing phases and elements may have used any of our builds. Put on one zero, their energies agreed within 0.13 meV per atom in nine of ten, but about one magnetic run in fifty ended in another state."}, "notes": ["A learned potential took the relaxation's first steps, and DFT finished it. No distortion of lower symmetry was looked for, except any that an order of spins or orbitals brings, so the crystal may be unstable against one.", "The hull is built from a list of measured and predicted phases of these elements, in the same method. Most of those were relaxed by a learned potential and then loosely by DFT, which in a few left the potential's cell as it was.", "A label such as Ge1 counts that element's sites, in the structure's order.", "The formation energy is relative to diamond Ge and black P (measured enthalpies usually start from red P or else from white P, which lies higher).", "The gap in r²SCAN+rVV10 is typically 20 to 30% too narrow, by our tests."], "caution": "Some of these results are doubtful; see the notes after them.", "structure": {"cell": {"a": 10.056, "b": 14.477, "c": 3.504}, "sites": [["Ge", "4g", 0.0849, 0.1429, 0], ["Ge", "4h", 0.1978, 0.7686, 0.5], ["P", "4g", 0.1561, 0.2957, 0], ["P", "4g", 0.2242, 0.5486, 0], ["P", "4h", 0.0542, 0.8959, 0.5], ["P", "4h", 0.1123, 0.6121, 0.5]], "relaxed_in": "r²SCAN+rVV10", "before_relaxation": {"source": "a guess, made by putting other elements into another crystal's structure, and relaxing or resizing it with learned potentials", "space_group": "Pbam", "cell": {"a": 10.356, "b": 15.404, "c": 3.488}, "sites": [["Ge", "4g", 0.0851, 0.1561, 0], ["Ge", "4h", 0.1977, 0.7718, 0.5], ["P", "4g", 0.1608, 0.2993, 0], ["P", "4g", 0.2302, 0.5665, 0], ["P", "4h", 0.0476, 0.8855, 0.5], ["P", "4h", 0.1204, 0.6239, 0.5]]}}, "values": {"formation_energy_eV_per_atom": -0.011, "energy_above_hull_meV_per_atom": 3, "cohesive_energy_eV_per_atom": 3.73, "band_gap_eV": 1.19, "gap_is_direct": true, "least_direct_gap_eV": 1.19, "density_g_per_cm3": 3.5, "volume_Å3_per_atom": 21.25, "magnetic_order": "none", "dimensions_of_bonding": 2, "is_polar": false, "nearest_neighbours_Å": {"P–P": 2.28, "Ge–P": 2.31}, "neighbours": {"Ge1": "4 P (2 at 2.31, 1 at 2.33 and 1 at 2.36 Å) [GeP₄ tetrahedron, angles 99 to 115°]", "Ge2": "4 P (2 at 2.32, 1 at 2.34 and 1 at 2.42 Å) [GeP₄ tetrahedron, angles 98 to 121°]", "P1": "3 Ge (2 at 2.32 and 1 at 2.33 Å)", "P2": "2 P at 2.28 Å and 1 Ge at 2.36 Å", "P3": "3 Ge (2 at 2.31 and 1 at 2.34 Å)", "P4": "2 P at 2.28 Å and 1 Ge at 2.42 Å"}, "shortest_distances_of_other_pairs_Å": {"Ge–Ge": 3.34}, "lowest_mixture_of_other_formulas": [{"formula": "GeP", "space_group": "C2/m", "share_of_atoms": 0.667, "formation_energy_eV_per_atom": -0.021, "structure_is_from": "the Materials Project"}, {"formula": "P", "share_of_atoms": 0.333}], "energy_above_that_mixture_meV_per_atom": 3}, "notes_on_the_results": {"notes": ["Through its 4 P, each Ge shares corners with 6 Ge (Ge–P–Ge 92 to 100°).", "The strongest bonds, judged by their lengths, form layers, and the shortest contact between those is P–P at 3.21 Å.", "Learned potentials relaxed some other structures of this formula and put them higher, and DFT didn't calculate them, so one may still be lower.", "No moments survive from a start with parallel spins.", "The band gap is direct, at the zone-boundary point k = (0.5, 0, 0). Here k is in the reciprocal axes of the conventional cell."]}, "run_times": {"relaxation_and_ground_state": ["The learned potential PET-MAD, first guess at the structure, which DFT may not use (24 atoms): 12 s on 4 vCPUs (AMD EPYC).", "r²SCAN+rVV10 single point (24 atoms, 20 k-points, spin-polarised): 11 s on 16 vCPUs (AMD EPYC).", "r²SCAN+rVV10 relaxation, 2 runs (24 atoms): 11 s (84 k-points, 2 steps) and 20 s (20 k-points, 9 steps) on 16 vCPUs (AMD EPYC).", "r²SCAN+rVV10 single point with band energies, 4 runs (24 atoms, 20 k-points): from 7 s (bands at 7 k-points) to 13 s (bands at 43 k-points) on 16 vCPUs (AMD EPYC), summing to 36 s.", "Together these used 22 vCPU-minutes."]}}